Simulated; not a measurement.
{"formula": "Cs3Sm2BiTe6", "space_group": "C2/m", "property": "refractive index and optical absorption", "method": {"name": "r²SCAN+rVV10 by independent particles, moved to HSE06's gap, without excitons, local fields, phonons or spin–orbit coupling", "program": "Our DFT code (and our DFT code for the ground state's spin–orbit coupling)", "known_error": "We have no test with 4f electrons held in the core, and in our tests on 54 other crystals with direct gaps over 1.2 eV, it missed the refractive index measured below the gap by 3% on average."}, "notes": ["If p, d or f levels of Bi and Te form a band edge, spin–orbit coupling mixes them, which can brighten a weak or forbidden transition, though not one that parity forbids, and can shrink the spread between polarisations. The 4f electrons of Sm are held in the core, so every transition from or to them is missing, and the real crystal can absorb light below these onsets.", "The onsets share the error of HSE06's gap. In our tests on 56 compounds of Tl, Pb or Bi, HSE06 without spin–orbit coupling missed the measured gap by 0.5 eV on average, and was usually too wide.", "Coordinates of k are in the reciprocal axes of the conventional cell.", "The remaining notes are on the crystal's structure and ground state.", "Sm is calculated as trivalent, with its 4f electrons held in the core, so their moment and levels are left out. Its PAW file is pslibrary's, regenerated with an added f projector that was set by agreement with VASP.", "Sm's empty 4f level may really lie below the conduction band, and narrow the gap.", "Without spin–orbit coupling, the gap in r²SCAN+rVV10 of a compound of Pb, Bi or Po can be far wider than the real one, as it is in PbTe and Bi₂Te₃.", "With spin–orbit coupling a gap in r²SCAN+rVV10 is usually too narrow, so it needn't be nearer the real one than the gap without."], "caution": "Some of these results are doubtful; see the notes after them.", "structure": {"cell": {"a": 7.942, "b": 13.757, "c": 9.24, "beta": 106.65}, "sites": [["Cs", "2a", 0, 0, 0], ["Cs", "4g", 0, 0.333, 0], ["Sm", "4h", 0, 0.1667, 0.5], ["Bi", "2d", 0, 0.5, 0.5], ["Te", "4i", 0.2311, 0, 0.6946], ["Te", "8j", 0.2317, 0.3331, 0.6943]], "relaxed_in": "r²SCAN+rVV10", "starting_structure": "a calculated one from the Alexandria database"}, "values": {"refractive_index_at_long_wavelengths": 2.66, "electronic_permittivity": 7.09, "refractive_index_at_589_nm": 3.03, "refractive_index_at_589_nm_by_polarisation": {"perpendicular to the ab plane": 2.82, "along b": 3.14, "along a": 3.14}, "birefringence_at_long_wavelengths": 0.175, "birefringence_at_589_nm": 0.324, "abbe_number": null, "onset_of_direct_absorption_at_1_per_μm_eV": 2.82, "onset_above_band_gap_eV": 0.33, "onset_of_direct_absorption_at_10_per_μm_eV": 2.87, "direct_absorption_at_589_nm_per_μm": 0, "efficiency_of_an_ideal_solar_cell_0.5_μm_thick_by_direct_absorption_percent": 6.0}, "ground_state": {"method": "r²SCAN+rVV10", "program": "Our DFT code, and our DFT code for spin–orbit coupling", "energy_above_hull_meV_per_atom": 5, "magnetic_order_without_4f_moments": "none"}, "notes_on_the_results": {"notes": ["Every transition is moved up by 0.41 eV, which makes the least direct gap 2.79 eV, as in HSE06. The band gap in HSE06 is 2.49 eV, and without phonons nothing is absorbed between the two.", "The transition across r²SCAN+rVV10's least direct gap, at the zone-boundary point k = (0, 1, 0), is forbidden or nearly so: its Kane energy 2|p|²/m is under 0.01 eV. The first transition at that point whose mean Kane energy is 1 eV or more lies 0.63 eV higher. But absorption is strong just above that gap, so the transition across the least direct gap doesn't describe the edge.", "Some polarisation reaches 1 per μm at 2.81 eV, and at 2.89 eV all of them do, a spread of 0.09 eV. The first polarisation lies at 6° from a and the last nearly perpendicular to the ab plane, 87° apart.", "Up to 10 eV, the mean ε₂, smoothed by 0.1 eV, has peaks of 16 at 3.7 eV, 7.4 at 5.3 eV and 6.4 at 6.4 eV.", "The mean index rises by 0.4414 from 656 to 486 nm, for an Abbe number of 4.6, which doesn't count, since with phonons the crystal would absorb some of that light across its indirect gap.", "The mean indices, the absorption, its onsets and the efficiency are from n and k averaged over the three principal polarisations, whose permittivities are the eigenvalues of the complex tensor. The electronic permittivity is the mean of those eigenvalues in the static limit, and so needn't be the mean index squared.", "Sunlight (AM1.5G) offers 6.4 mA/cm² above the band gap of 2.49 eV, of which a film 500 nm thick on a mirror, with no reflection at its front, absorbs 3.0 by direct transitions. With only the radiative loss of a perfect absorber with that gap, a film's efficiency would be 6.0%.", "Spin–orbit coupling, which is left out, narrows the least direct gap by an estimated 0.77 eV, and may move the onsets by as much. The absorption at 589 nm could then be much stronger. A solar cell's efficiency could be far from this one. That estimate is from r²SCAN's gaps with and without the coupling, in our DFT code.", "The remaining notes are on the crystal's structure and ground state.", "The earlier builds can't add it with PAW files that hold 4f electrons in the core. The two runs' gaps are 1.54 eV with the coupling and 2.09 eV without it, and the gap that is given adds that change to the ground state's own."]}, "run_times": {"this_property": ["Our DFT code, HSE06 single point with band energies (12 atoms, 3×3×3 k-mesh, bands at 7 k-points): 5.4 min on 16 vCPUs (Intel Xeon).", "Our DFT code, r²SCAN+rVV10 single point with independent-particle optics (12 atoms, 40 k-points, 20-point k-mesh for the optics, 171 bands, k·p interpolation between the k-points): 2.0 min on 4 vCPUs (Intel Xeon).", "Our DFT code, r²SCAN+rVV10 single point with independent-particle optics (12 atoms, 40 k-points, 1 k-point for the optics, 37 empty bands): 64 s on 4 vCPUs (Intel Xeon).", "Together these used 99 vCPU-minutes."]}}